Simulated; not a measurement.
{"guest": "Ge", "face": "Mo(321)", "about": "Ge in place of Mo, from the face inwards. That bears on whether it gathers at the face of a growing film of Mo, or is buried in it. The face was cut from the crystal with a = 3.15 Å. It has narrow (110) terraces, between close-packed steps.", "method": "Plane-wave PAW DFT in VASP 6.6.1, with its usual datasets at 450 eV. rev-vdW-DF2 made the structures, from the proposals of the learned potential PET-MAD. RPBE, BEEF-vdW and r²SCAN+rVV10 are single points on those, with all lengths scaled to each one's own lattice. The face is an ideal one, in a small cell with no other defect, and energies are electronic unless they say otherwise. The slab is Mo39, 9.9 Å thick with its lowest 12 atoms held, in a cell of 0.56 nm² by 23.6 Å. Its k-mesh is 3×3 for structures and 4×5 shifted for energies, which are extrapolated from a Gaussian smearing of 0.2 eV, and have a dipole correction. The slab's runs have no spin, and each state was tested for a magnet from one start in rev-vdW-DF2. Against rev-vdW-DF2's, lengths are +0.9% in RPBE, +0.6% in BEEF-vdW, +0.0% in r²SCAN+rVV10. The guest is counted from solid Ge, and the atom that it replaces from solid Mo.", "search": "One Mo atom was replaced in each of 4 of its planes. At each site, PET-MAD relaxed 32 starts up to 1.5 Å off the site, and DFT the lowest one or two that stayed within 2.4 Å of it and left the other atoms on theirs. Any structure in which whole planes of the film had slid was set aside, even if lower, since these values are for the unfaulted film. The guest may be lower between the atoms, on top of the face, or where a neighbour has filled the site, none of which is sought here, and nor is any barrier.", "known_errors": ["Our check against measurements, mostly quoted ones, had only lone atoms in pure metals, with no halogen and only two on a lattice site. It added the interstitials' zero-point energies. For the deepest H's energy against the enthalpy of solution in the bulk, in 14 cases (H), rev-vdW-DF2 was off by a mean 0.11 eV (24% of their mean size), and by 21% in the changes between them, which met our mark. The first figure is 42% in RPBE, 52% in BEEF-vdW and 23% in r²SCAN+rVV10. For the face's state against the deepest, beside the enthalpy of segregation, in 15 cases (C, S, Si and H), rev-vdW-DF2 was off by a mean 0.29 eV (23% of their mean size), and by 56% in the changes between them, which missed our mark. The first figure is 25% in RPBE, 25% in BEEF-vdW and 30% in r²SCAN+rVV10. Those on a lattice site were off by 0.70 eV (50%) and 0.75 eV (79%), against measurements that we had marked beforehand as weak.", "In random samples, the differences between a case's states and tops moved by a mean 0.01 eV (1% of their mean size) and at most 0.10 eV, in 174 cases, with two more k-points each way in rev-vdW-DF2. Lone atoms' formation energies then moved by a mean 0.01 eV (1% of their mean size) and at most 0.14 eV, in 171 cases. The Bader charges' grid wasn't tested.", "Our DFT code, a second code with its own datasets, differed on the energies between states and tops by a mean 0.02 eV (1% of their mean size) and at most 0.14 eV, in 122 cases, and in r²SCAN+rVV10 by a mean 0.02 eV (1% of their mean size) and at most 0.15 eV, in 122 cases. It didn't repeat the formation energies.", "On lattice sites, a larger slab moved those differences in rev-vdW-DF2 by a mean 0.11 eV (13% of their mean size) and at most 0.53 eV, in 18 cases, and the formation energies by a mean 0.09 eV (5% of their mean size) and at most 0.59 eV, in 20 cases.", "Between the atoms, a larger slab moved those differences in rev-vdW-DF2 by a mean 0.08 eV (4% of their mean size) and at most 0.37 eV, in 9 cases, and the formation energies by a mean 0.05 eV (4% of their mean size) and at most 0.20 eV, in 9 cases.", "With three times the starts, on the same potential, 1 of 119 states and 1 of 15 tops were new or over 0.05 eV lower."], "sites": [{"site_under_the_outermost_atoms_Å": 0.0, "the_guest_lies": "in the site", "formation_energy_eV": {"rev-vdW-DF2": -1.94, "RPBE": -1.85, "BEEF-vdW": -1.9, "r²SCAN+rVV10": -2.12, "range": "0.27 eV, 14% of their mean size", "signs": "agree"}, "energy_over_that_at_4.0_Å_eV": {"rev-vdW-DF2": -2.07, "RPBE": -2.03, "BEEF-vdW": -2.06, "r²SCAN+rVV10": -2.19, "range": "0.16 eV, 8% of their mean size", "signs": "agree"}, "in_rev-vdW-DF2": {"move_off_the_site_Å": 0.15, "height_over_the_clean_face's_outermost_atoms_Å": 0.14, "nearest_neighbours_Å": {"Mo": [2.71, 2.71, 2.73, 2.74, 2.79, 3.01, 3.1, 3.12]}, "bader_charge_e": -0.48, "largest_move_of_a_film_atom_Å": 0.07, "it_and_its_neighbours_Å": "Ge 0.00 0.00 0.14; Mo -0.84 -0.50 -2.39; Mo -2.71 -0.04 -0.03; Mo 1.00 1.98 -1.46; Mo 2.73 -0.05 -0.04; Mo 0.97 -2.45 -0.76; Mo -1.73 1.89 -1.43; Mo -1.77 -2.39 -0.73; Mo 1.87 -0.48 -2.31"}}, {"site_under_the_outermost_atoms_Å": 0.7, "the_guest_lies": "in the site", "formation_energy_eV": {"rev-vdW-DF2": -1.42, "RPBE": -1.33, "BEEF-vdW": -1.38, "r²SCAN+rVV10": -1.52, "range": "0.19 eV, 13% of their mean size", "signs": "agree"}, "energy_over_that_at_4.0_Å_eV": {"rev-vdW-DF2": -1.55, "RPBE": -1.51, "BEEF-vdW": -1.54, "r²SCAN+rVV10": -1.6, "range": "0.09 eV, 6% of their mean size", "signs": "agree"}, "in_rev-vdW-DF2": {"move_off_the_site_Å": 0.28, "height_over_the_clean_face's_outermost_atoms_Å": -0.5, "nearest_neighbours_Å": {"Mo": [2.67, 2.72, 2.75, 2.77, 2.85, 2.95, 3.01, 3.09]}, "bader_charge_e": -0.43, "largest_move_of_a_film_atom_Å": 0.09, "it_and_its_neighbours_Å": "Ge 0.00 0.00 -0.50; Mo 0.98 -2.29 -1.45; Mo -0.92 2.52 -0.03; Mo -2.73 0.17 -0.77; Mo 2.75 0.11 -0.76; Mo -0.83 -0.36 -3.19; Mo 0.98 2.09 -2.33; Mo -1.76 -2.25 -1.43; Mo 1.83 2.45 -0.02"}}, {"site_under_the_outermost_atoms_Å": 2.3, "the_guest_lies": "in the site", "formation_energy_eV": {"rev-vdW-DF2": 0.23, "RPBE": 0.29, "BEEF-vdW": 0.25, "r²SCAN+rVV10": 0.18, "range": "0.11 eV, 46% of their mean size", "signs": "agree"}, "energy_over_that_at_4.0_Å_eV": {"rev-vdW-DF2": 0.1, "RPBE": 0.11, "BEEF-vdW": 0.09, "r²SCAN+rVV10": 0.11, "range": "0.02 eV, 20% of their mean size", "signs": "agree"}, "in_rev-vdW-DF2": {"move_off_the_site_Å": 0.05, "height_over_the_clean_face's_outermost_atoms_Å": -2.37, "nearest_neighbours_Å": {"Mo": [2.65, 2.73, 2.73, 2.74, 2.75, 2.76, 2.76, 2.77, 2.97, 3.01, 3.1, 3.1, 3.11, 3.14]}, "bader_charge_e": -0.33, "largest_move_of_a_film_atom_Å": 0.15, "it_and_its_neighbours_Å": "Ge 0.00 0.00 -2.37; Mo 0.99 0.48 0.05; Mo 0.91 1.96 -4.02; Mo -0.95 -0.51 -4.88; Mo 2.74 -0.02 -2.35; Mo 0.91 -2.47 -3.18; Mo -0.96 2.42 -1.45; Mo -2.76 -0.02 -2.35; Mo -1.03 -2.01 -0.77; Mo -1.85 0.41 -0.08; Mo 1.70 -1.92 -0.80; Mo 1.79 -0.50 -4.84; Mo 1.78 2.36 -1.43; Mo -1.82 1.93 -3.99; Mo -1.82 -2.44 -3.15"}}, {"site_under_the_outermost_atoms_Å": 4.0, "the_guest_lies": "in the site", "formation_energy_eV": {"rev-vdW-DF2": 0.13, "RPBE": 0.18, "BEEF-vdW": 0.16, "r²SCAN+rVV10": 0.07, "range": "0.11 eV, 81% of their mean size", "signs": "agree"}, "in_rev-vdW-DF2": {"move_off_the_site_Å": 0.04, "height_over_the_clean_face's_outermost_atoms_Å": -4.04, "nearest_neighbours_Å": {"Mo": [2.73, 2.73, 2.75, 2.76, 2.76, 2.76, 2.76, 2.77, 3.12, 3.12, 3.12, 3.15, 3.17, 3.18]}, "bader_charge_e": -0.44, "largest_move_of_a_film_atom_Å": 0.05, "it_and_its_neighbours_Å": "Ge 0.00 0.00 -4.04; Mo 0.91 1.96 -5.71; Mo 0.91 -2.44 -4.87; Mo -0.91 2.44 -3.15; Mo 0.89 0.49 -1.48; Mo 2.76 0.01 -4.00; Mo -2.76 0.00 -4.01; Mo -0.95 -0.50 -6.59; Mo -0.92 -1.97 -2.33; Mo -1.83 1.92 -5.69; Mo 1.79 -0.48 -6.56; Mo -1.82 -2.41 -4.85; Mo 1.82 2.41 -3.17; Mo 1.82 -1.95 -2.33; Mo -1.85 0.48 -1.50"}}], "run_times": ["rev-vdW-DF2 single points on a crystal at several volumes in VASP, 2 runs (1 to 2 atoms): 353 to 756 s each on 16 vCPUs (AMD EPYC).", "RPBE single points on a crystal at several volumes in VASP, 2 runs (1 to 2 atoms): 25 to 40 s each on 16 vCPUs (AMD EPYC).", "BEEF-vdW single points on a crystal at several volumes in VASP, 2 runs (1 to 2 atoms): 414 to 420 s each on 16 vCPUs (AMD EPYC).", "r²SCAN+rVV10 single points on a crystal at several volumes in VASP, 2 runs (1 to 2 atoms): 94 to 207 s each on 16 vCPUs (AMD EPYC).", "a search with the learned potential PET-MAD, 5 runs (39 atoms): 37 to 68 s each on 16 vCPUs (AMD EPYC).", "rev-vdW-DF2 relaxation of a slab in VASP, with the learned potential PET-MAD choosing the steps, 6 runs (39 atoms): 641 to 1,256 s each on 16 vCPUs (AMD EPYC).", "rev-vdW-DF2 single point on a slab in VASP, with Bader's charges by critic2, 5 runs (39 atoms): 517 to 859 s each on 16 vCPUs (AMD EPYC, Intel Xeon).", "RPBE, BEEF-vdW and r²SCAN+rVV10 single points on a slab in VASP, 5 runs (39 atoms): 2,437 to 3,807 s each on 16 vCPUs (AMD EPYC, Intel Xeon).", "rev-vdW-DF2 test for spin in VASP, 5 runs (39 atoms): 1,044 to 7,736 s each on 16 vCPUs (AMD EPYC, Intel Xeon)."]}